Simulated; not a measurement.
{"formula": "LiTa3O8", "space_group": "C2/c", "property": "point defect", "of": {"defect": "interstitial O"}, "method": {"name": "HSE06 supercell at one k-point, with the atoms relaxed from where r²SCAN left them after a search in PBEsol, and corrected for its size", "program": "VASP 6.6.1, with our DFT code for the band gap and the permittivities, and pydefect 0.10.1 for the correction", "known_error": "This sort of defect wasn't checked systematically, but donors' levels deeper than 0.1 eV were 0.3 eV from measured ones on average, and anion vacancies' 0.5 eV; those tests had no relaxation in the hybrid."}, "notes": ["Charges from +4 to −2 were calculated, in a supercell of 96 atoms whose images lie 10.1 Å apart. There, at one mean-value k-point, away from Γ, VASP relaxed 64 defect structures with PBEsol, and then, with r²SCAN, the best at each charge that the defect held. A relaxation stops, often at its first step in the second functional, once it is predicted to gain under 4 meV more in the first or 8 meV in the second, and that gain is counted. One that runs out of steps may have up to 50 meV left. The size correction (after Kumagai and Oba) uses a static permittivity of 24 to 30 by axis.", "Each charge's spin was chosen at a k-point that splits degenerate levels, and in PBEsol unless another came close there, so a higher one may be the true one. Only its likeliest places were calculated, so a lower one may have been missed. Only the nearest neighbours are listed, so longer bonds may be left out.", "The remaining notes are on the crystal's structure and ground state.", "In a wide-gap oxide of Ti, V, Nb, Ta, Mo or W, the gap in r²SCAN is typically 0 to 15% below the measured edge of absorption, by our tests."], "caution": "Some of these results are doubtful; see the notes after them.", "values": {"host_band_gap_eV": 4.98, "stable_charges": [4, 3, 2, 1, 0, -2], "transition_levels": [{"charges": "+4/+3", "above_valence_band_eV": 0.14, "below_conduction_band_eV": 4.84}, {"charges": "+3/+2", "above_valence_band_eV": 0.66, "below_conduction_band_eV": 4.32}, {"charges": "+2/+1", "above_valence_band_eV": 1.42, "below_conduction_band_eV": 3.56}, {"charges": "+1/0", "above_valence_band_eV": 1.88, "below_conduction_band_eV": 3.1}, {"charges": "0/-2", "above_valence_band_eV": 2.53, "below_conduction_band_eV": 2.45}], "capture_of_a_carrier": {"charge_before": 1, "captures": "electron", "zero_phonon_line_eV": 3.1, "relaxation_energy_eV": 1.56, "mean_phonon_energy_meV": null, "huang_rhys_factor": null, "classical_barrier_to_nonradiative_capture_eV": null, "emission_peak_if_radiative_eV": 1.54, "emission_width_at_300_K_eV": 0.89}}, "structure": {"cell": {"a": 9.429, "b": 11.565, "c": 5.045, "beta": 90.95}, "sites": [["Li", "4e", 0, 0.1571, 0.25], ["Ta", "4e", 0, 0.6692, 0.25], ["Ta", "8f", 0.2406, 0.0868, 0.7463], ["O", "8f", 0.1167, 0.197, 0.6048], ["O", "8f", 0.1166, 0.3219, 0.0754], ["O", "8f", 0.1325, 0.4365, 0.5817], ["O", "8f", 0.1461, 0.0491, 0.0639]], "relaxed_in": "r²SCAN", "starting_structure": "a calculated one from the Materials Project"}, "ground_state": {"method": "r²SCAN", "program": "our DFT code", "energy_above_hull_meV_per_atom": 0, "magnetic_order": "none"}, "notes_on_the_results": {"notes": ["VASP then relaxed the perfect cell and eight of the defect's structures in HSE06, on the same lattice. The perfect cell's atoms moved by up to 0.02 Å, which gained 0.12 eV, and the defect's structures were given the same moves beforehand. The valence-band top is the perfect cell's highest level, moved by r²SCAN's step from its k-point to the true top. The gap of 4.98 eV is HSE06's by our DFT code on r²SCAN's structure, plus the 0.04 eV by which relaxing widened it at the cell's k-point. These values leave out spin–orbit coupling, which narrows the ground state's gap by 0.03 eV.", "With r²SCAN, VASP also ran the states that are stable or nearly so in a larger supercell, of 192 atoms whose images lie 13.7 Å apart, but at a charge of +4, a filled level lies too near an empty one there to be sure that it holds its electrons. So they all keep the first cell's energies, of which that state's is less sure than usual.", "As the Fermi level rises through the gap, the defect's charge goes from +4 to +3, then +2, then +1, then 0, then −2. (+4/+3) lies 0.14 eV above the valence-band top and 4.84 eV below the conduction-band bottom. (+3/+2) lies 0.66 eV above the valence-band top and 4.32 eV below the conduction-band bottom. (+2/+1) lies 1.42 eV above the valence-band top and 3.56 eV below the conduction-band bottom. (+1/0) lies 1.88 eV above the valence-band top and 3.10 eV below the conduction-band bottom. (0/−2) lies 2.53 eV above the valence-band top and 2.45 eV below the conduction-band bottom. It takes more than one electron at once (negative U), and there the charge −1 lies 0.77 eV higher.", "Counting from the valence-band top, the study from r²SCAN's energies, in HSE06's gap of 4.94 eV on r²SCAN's structure, has (+4/+3) at 0.05 eV; (+3/+2) at 0.81 eV; (+2/+1) at 1.15 eV; (+1/0) at 1.76 eV; (0/−2) at 2.39 eV.", "At a charge of −2, it has 3 Ta at 2.01 to 2.12 Å and 3 O at 2.25 to 2.42 Å, and 2 O atoms have moved 0.8 to 0.9 Å away from it. At a charge of 0, it has 1 O at 1.45 Å. At a charge of +1, with one unpaired electron and 90% of the atoms' spin on two O, it has 1 O at 1.31 Å. At a charge of +2, it has 2 O at 1.40 to 1.43 Å, and one Li atom has moved 0.9 Å away from it. At a charge of +3, with one unpaired electron and 50% of the atoms' spin on one O, it has 2 O at 1.33 Å, and one Li atom has moved 1.0 Å away from it.", "The defect's own relaxation in HSE06 gained 0.74 eV at +4, 0.18 eV at +3, 0.12 eV at +2, 0.08 eV at +1, 0.04 eV at 0, 0.04 eV at −1 and 0.04 eV at −2.", "At a charge of +1 the defect can capture an electron from the conduction-band bottom, which frees 3.10 eV. The atoms then rearrange, by 19.5 amu^½ Å in mass-weighted distance, and give 1.56 eV to phonons, so the emission peaks at 1.54 eV. Of that relaxation, 0.34 eV is the correction for the cell's size, mostly for the ions' polarisation beyond it. The motion and its forces are only those within the cell. An atom moves by 1.5 Å or more, so that distance is too long if a like site lies nearer. By the forces that set off that motion, the phonons' mean energy is 86 meV, and so the Huang–Rhys factor is 18. That makes the band 0.86 eV wide at half its height in the cold, and 0.89 eV at 300 K. The two states' parabolas cross 0.38 eV up, which is the classical barrier to capture without light. Any error in HSE06's gap passes into these energies. One pair of parabolas doesn't describe so long a move, so the phonons' energy, the Huang–Rhys factor and the barrier can't be trusted. In our one test, HSE06 put the emission of C in GaN 0.6 eV too low.", "That near the valence-band top, and at so high a charge, (+4/+3) may not lie in the gap at all, given the error of the correction for the cell's size.", "In the study in r²SCAN, the last hole at a charge of +4 and +3 is bound hardly more deeply, if at all, than one that traps itself in the perfect crystal, which gains 0.77 eV with its self-interaction avoided. So it may belong or pass to the host, and those charges may not be stable. In such a compound of Ta, HSE06's gap may be too wide as well as too narrow, and the levels' depths err with it."]}, "run_times": {"this_property": ["Our DFT code, r²SCAN single point (24 atoms, 36 k-points): 7 s on 4 vCPUs (AMD EPYC 9R45).", "Our DFT code, HSE06 single point with band energies (24 atoms, 24 k-points, bands at 6 k-points): 64 s on 16 vCPUs (AMD EPYC).", "Our DFT code, r²SCAN single point with band energies (24 atoms, 90 k-points, bands at 4 k-points): 7 s on 16 vCPUs (AMD EPYC).", "Our DFT code, r²SCAN DFPT Γ-point phonons, permittivity and Born charges with their ground state (24 atoms, 36 k-points, further k-points of its own for the field's response): 52 s on 16 vCPUs (AMD EPYC).", "pydefect, finite-size charge corrections, 78 runs: 2 to 6 s each on 4 vCPUs, summing to 3.5 min.", "Its runs, timed or not, include those on the perfect crystal, and the semilocal search for the defect's structures."]}}